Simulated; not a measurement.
{"formula": "TaNbC2", "space_group": "P4/mmm", "property": "relaxed structure and formation energy", "method": {"name": "r²SCAN", "program": "dft", "known_error": "On alloys and other crystals with few anions or none in our tests, it missed measured formation enthalpies by 0.05 eV per atom and volumes by 1.5% on average. Its competing phases and elements may have used any of our builds. Put on one zero, their energies agreed within 0.13 meV per atom in nine of ten, but about one magnetic run in fifty ended in another state."}, "notes": ["A learned potential took the relaxation's first steps, and DFT finished it. No distortion of lower symmetry was looked for, except any that an order of spins or orbitals brings, so the crystal may be unstable against one.", "The values with spin–orbit coupling rest on a further run, with no atom moved. All the others leave it out.", "The hull is built from a list of measured and predicted phases of these elements, in the same method. Most of those were relaxed by a learned potential and then loosely by DFT, which in a few left the potential's cell as it was.", "In our tests the cohesive energies of 22 transition metals missed by 0.4 eV per atom on average, and a compound carries its elements' errors in proportion.", "The states at the Fermi level are averaged over about 0.1 eV.", "A label such as C1 counts that element's sites, in the structure's order.", "The formation energy is relative to bcc Ta, bcc Nb and graphite."], "values": {"formation_energy_eV_per_atom": -0.664, "energy_above_hull_meV_per_atom": 23, "cohesive_energy_eV_per_atom": 8.07, "band_gap_eV": 0.0, "states_at_fermi_level_per_eV_per_atom": 0.33, "unenhanced_sommerfeld_coefficient_mJ_per_K2_per_mol_of_atoms": 0.77, "density_g_per_cm3": 11.06, "volume_Å3_per_atom": 11.18, "magnetic_order": "none", "formation_energy_with_spin_orbit_eV_per_atom": -0.659, "band_gap_with_spin_orbit_eV": 0.0, "states_at_fermi_level_with_spin_orbit_per_eV_per_atom": 0.33, "dimensions_of_bonding": 3, "is_polar": false, "nearest_neighbours_Å": {"Nb–C": 2.23, "Ta–C": 2.23}, "neighbours": {"Ta": "6 C (2 at 2.23 and 4 at 2.24 Å), 8 Nb at 3.16 Å and 4 Ta at 3.16 Å [TaC₆ octahedron]", "Nb": "6 C (2 at 2.23 and 4 at 2.24 Å), 8 Ta at 3.16 Å and 4 Nb at 3.16 Å [NbC₆ octahedron]", "C1": "2 Ta at 2.23 Å and 4 Nb at 2.24 Å", "C2": "2 Nb at 2.23 Å and 4 Ta at 2.24 Å"}, "lowest_mixture_of_other_formulas": [{"formula": "Ta3Nb5C8", "space_group": "P2/m", "share_of_atoms": 0.8, "formation_energy_eV_per_atom": -0.67, "structure_is_from": "our own calculations"}, {"formula": "TaC", "space_group": "Fm-3m", "share_of_atoms": 0.2, "formation_energy_eV_per_atom": -0.688, "structure_is_from": "the Materials Project"}], "energy_above_that_mixture_meV_per_atom": 10}, "structure": {"cell": {"a": 3.163, "c": 4.468}, "sites": [["Ta", "1a", 0, 0, 0], ["Nb", "1d", 0.5, 0.5, 0.5], ["C", "1b", 0, 0, 0.5], ["C", "1c", 0.5, 0.5, 0]], "relaxed_in": "r²SCAN", "before_relaxation": {"source": "a calculated one from the Open Quantum Materials Database", "space_group": "P4/mmm", "cell": {"a": 3.176, "c": 4.485}, "sites": [["Ta", "1a", 0, 0, 0], ["Nb", "1d", 0.5, 0.5, 0.5], ["C", "1b", 0, 0, 0.5], ["C", "1c", 0.5, 0.5, 0]]}}, "notes_on_the_results": {"notes": ["Through its 6 C, Ta shares edges with 4 Ta and 8 Nb, and corners with 6 Ta (Ta–C–Ta 180°). Through its 6 C, Nb shares edges with 8 Ta and 4 Nb, and corners with 6 Nb (Nb–C–Nb 180°).", "The crystal lies 23 meV per atom above another structure of this formula, one from our own calculations in space group P6_3/mmc. That structure has a formation energy of −0.686 eV per atom and 11.2 Å³ per atom, and is listed with 8 atoms in its primitive cell. On its own mesh of k-points, that structure's gap is zero in r²SCAN.", "No lower state came from starting with parallel or opposed spins."]}, "run_times": {"relaxation_and_ground_state": ["The learned potential PET-MAD, first guess at the structure, which DFT may not use (4 atoms): 12 s on 4 vCPUs (AMD EPYC).", "r²SCAN single point, 11 runs: from 4 s (4 atoms, 800 k-points, light settings) to 15 s (8 atoms, 384 k-points, spin-polarised, light settings) on 4 vCPUs (AMD EPYC), summing to 90 s.", "r²SCAN relaxation (4 atoms, 810 k-points, 5 steps): 12 s on 4 vCPUs (AMD EPYC).", "r²SCAN relaxation (4 atoms, 4,500 k-points, 6 steps): 10 s on 16 vCPUs (AMD EPYC).", "r²SCAN single point with band energies (4 atoms, 972 k-points, bands at 414 k-points): 8 s on 4 vCPUs (AMD EPYC).", "r²SCAN single point with density of states (4 atoms, 2,916 k-points): 11 s on 4 vCPUs (AMD EPYC).", "r²SCAN+SOC single point with density of states (4 atoms, 2,916 k-points): 11 s on 16 vCPUs (AMD EPYC).", "Together these used 14 vCPU-minutes."]}}